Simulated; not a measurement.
{"material": "amorphous B₀.₉Ti₀.₁O₁.₅₅ on GaP", "family": "amorphous insulators on silicon, germanium and other cubic channels", "design": {"channel": "GaP", "host": "B", "guest": "Ti", "share": 0.1, "nitrogen": 0}, "what": "one periodic stack of amorphous B₀.₉Ti₀.₁O₁.₅₅ and GaP(001), with two interfaces", "formula": "Ga48Ti6B52O102P40", "method": "A stack is periodic, with two abrupt interfaces on GaP(001), and has no native oxide, interlayer, hydrogen or fixed charge. Both of the channel's faces end in Ga. The insulator has just enough extra anions to take the electrons of the faces' cut bonds. The insulator was melted and quenched between the faces by the learned potential PET-MAD, with every mass set to 25 u, under restraints that keep the channel whole, its back bonds free of anions, the anions apart and the film unpolarised. Then r²SCAN relaxed it for up to about eight steps at one k-point, with the channel's inner planes held, and lined up the two sides by the potentials at their atoms. The insulator's edges are medians over 6 cells of the glass alone, which PET-MAD quenched and r²SCAN relaxed. They are from PBE0 with 1/ε∞ of exact exchange, in one snapshot of PET-MAD's zero-point and 300 K vibrations. The channel's edges are HSE06's at r²SCAN's lattice, with the valence edge raised as spin–orbit coupling raises r²SCAN's. The code is our DFT code, but for the channel's lattice and spin–orbit shift and the glass's ε∞, which are VASP's.", "check_against_measurements": {"summary": "This method failed its check, against internal photoemission from one group on 12 channels and photoemission from seven groups on silicon. Between channels, a change in the insulator's conduction edge over the channel's valence edge was 0.68 eV off (root mean square), where 0.5 was allowed and predicting no change gives 0.70. A change of insulator was 0.69 eV off for electrons, against 0.64, and 0.87 for holes, against 0.92. Without silica, both were about twice as far off as predicting no change. Against internal photoemission, the conduction edges of insulators other than silica lay 0.5 eV too low on silicon, on average, and 0.5 eV too high on germanium. Barriers for holes were 0.7 eV too high on average, and Al₂O₃'s and HfO₂'s on silicon 0.9 to 2.3 eV too high. Nine of the alloy channels weren't compared, SiGe among them. The channel's gap, which the barrier for electrons subtracts, is unchecked, as are the density, the permittivity and the bonds.", "properties": {}}, "caveats": ["The potential feels no long-range field, and it sets where the ions near the interface end up, and so the interface's dipole. Melting eight pairs again in r²SCAN moved their mean barriers by up to 0.7 eV, and the standard errors leave that out.", "A stack has a gap if r²SCAN gives it over 0.3 eV at its one k-point. The others are averaged in, and the mean is unsound if they are the majority.", "By our own rule, a cell is partly crystallised if its cations' strongest Bragg peak is over half a perfect crystal's. Glassy ones have 0.15 to 0.4 of it, and some lie between.", "The hybrid's gaps of these glasses can miss those of real films by about 2 eV either way. Silica's is 9.9 eV against a measured 8.9 (Afanas'ev and Stesmans, 2000)."], "this_stack": {"electron_barrier_ev": 2.588, "hole_barrier_ev": 3.849, "r2scan_gap_at_one_k_point_ev": 1.706}, "mean_of_all_stacks": {"electron_barrier_ev": 2.242, "hole_barrier_ev": 4.193, "percent_with_a_gap": 90.0}, "partly_crystallised": false, "strongest_bragg_peak_of_the_cations": 0.189, "mean_atom_of_the_channel_faces": {"bonds_to_insulator_anions": 2.125, "bonds_to_insulator_cations": 0.062, "bonds_along_the_face": 0.0, "share_with_under_four_bonds": 0.0}, "largest_force_left_ev_angstrom": 0.134, "quench_ps": 13.8, "structure_from_learned_potential": {"lattice_angstrom": [[10.9, 0.0, 0.0], [0.0, 10.9, 0.0], [0.0, 0.0, 35.227]], "sites_fractional": [["Ga", 0.9996, 0.9805, 0.3851], ["Ga", 0.2795, 0.2645, 0.3736], ["Ga", 0.9776, 0.4922, 0.3913], ["Ga", 0.2809, 0.7674, 0.3913], ["Ga", 0.4688, 0.9744, 0.3888], ["Ga", 0.7745, 0.2543, 0.3872], ["Ga", 0.4838, 0.4996, 0.3816], ["Ga", 0.7693, 0.7968, 0.3868], ["P", 0.1195, 0.3813, 0.3494], ["P", 0.3869, 0.1177, 0.3432], ["P", 0.1336, 0.8625, 0.3488], ["P", 0.3694, 0.6277, 0.3442], ["P", 0.6308, 0.3737, 0.3512], ["P", 0.8832, 0.1221, 0.3475], ["P", 0.6235, 0.884, 0.3457], ["P", 0.8663, 0.6266, 0.3523], ["Ga", 0.0011, 0.2511, 0.3094], ["Ga", 0.2466, 0.9946, 0.3088], ["Ga", 0.0, 0.7443, 0.3113], ["Ga", 0.2464, 0.501, 0.3085], ["Ga", 0.5098, 0.2536, 0.3086], ["Ga", 0.752, 0.0043, 0.3088], ["Ga", 0.5031, 0.7505, 0.3086], ["Ga", 0.7496, 0.5021, 0.3107], ["P", 0.125, 0.125, 0.2707], ["P", 0.375, 0.375, 0.2707], ["P", 0.125, 0.625, 0.2707], ["P", 0.375, 0.875, 0.2707], ["P", 0.625, 0.125, 0.2707], ["P", 0.875, 0.375, 0.2707], ["P", 0.625, 0.625, 0.2707], ["P", 0.875, 0.875, 0.2707], ["Ga", 0.0, 0.0, 0.2321], ["Ga", 0.25, 0.25, 0.2321], ["Ga", 0.0, 0.5, 0.2321], ["Ga", 0.25, 0.75, 0.2321], ["Ga", 0.5, 0.0, 0.2321], ["Ga", 0.75, 0.25, 0.2321], ["Ga", 0.5, 0.5, 0.2321], ["Ga", 0.75, 0.75, 0.2321], ["P", 0.125, 0.375, 0.1934], ["P", 0.375, 0.125, 0.1934], ["P", 0.125, 0.875, 0.1934], ["P", 0.375, 0.625, 0.1934], ["P", 0.625, 0.375, 0.1934], ["P", 0.875, 0.125, 0.1934], ["P", 0.625, 0.875, 0.1934], ["P", 0.875, 0.625, 0.1934], ["Ga", 0.0, 0.25, 0.1547], ["Ga", 0.25, 0.0, 0.1547], ["Ga", 0.0, 0.75, 0.1547], ["Ga", 0.25, 0.5, 0.1547], ["Ga", 0.5, 0.25, 0.1547], ["Ga", 0.75, 0.0, 0.1547], ["Ga", 0.5, 0.75, 0.1547], ["Ga", 0.75, 0.5, 0.1547], ["P", 0.125, 0.125, 0.116], ["P", 0.375, 0.375, 0.116], ["P", 0.125, 0.625, 0.116], ["P", 0.375, 0.875, 0.116], ["P", 0.625, 0.125, 0.116], ["P", 0.875, 0.375, 0.116], ["P", 0.625, 0.625, 0.116], ["P", 0.875, 0.875, 0.116], ["Ga", 0.9997, 0.0027, 0.078], ["Ga", 0.247, 0.252, 0.0792], ["Ga", 0.0037, 0.4972, 0.0772], ["Ga", 0.2495, 0.751, 0.078], ["Ga", 0.5086, 0.9947, 0.0766], ["Ga", 0.7553, 0.2418, 0.0789], ["Ga", 0.5012, 0.501, 0.0762], ["Ga", 0.747, 0.7495, 0.0753], ["P", 0.129, 0.3724, 0.0371], ["P", 0.3787, 0.1303, 0.0442], ["P", 0.1292, 0.8852, 0.0405], ["P", 0.3705, 0.6287, 0.039], ["P", 0.6344, 0.3633, 0.0412], ["P", 0.8744, 0.1207, 0.0377], ["P", 0.6241, 0.8703, 0.0323], ["P", 0.8755, 0.6164, 0.038], ["Ga", 0.993, 0.2537, 0.0007], ["Ga", 0.2778, 0.9978, 0.0044], ["Ga", 0.0059, 0.7517, 0.0072], ["Ga", 0.2728, 0.4815, 0.0001], ["Ga", 0.4901, 0.2579, 0.0042], ["Ga", 0.7735, 0.9802, 0.9961], ["Ga", 0.4619, 0.7683, 0.9948], ["Ga", 0.7629, 0.4715, 0.0006], ["B", 0.9592, 0.6855, 0.5688], ["O", 0.5007, 0.4796, 0.7513], ["O", 0.7179, 0.1809, 0.43], ["B", 0.6224, 0.9, 0.7263], ["B", 0.9966, 0.8898, 0.5438], ["B", 0.0732, 0.9972, 0.749], ["O", 0.0208, 0.5717, 0.4345], ["B", 0.9305, 0.4154, 0.9396], ["O", 0.3975, 0.32, 0.492], ["O", 0.2801, 0.182, 0.8454], ["O", 0.4962, 0.0203, 0.8388], ["B", 0.4796, 0.3904, 0.7249], ["O", 0.4114, 0.6778, 0.7382], ["B", 0.2907, 0.6617, 0.7287], ["O", 0.6519, 0.7915, 0.4319], ["O", 0.1064, 0.5988, 0.4957], ["O", 0.4796, 0.6981, 0.8224], ["O", 0.3402, 0.5071, 0.4703], ["B", 0.2803, 0.4518, 0.6946], ["Ti", 0.7446, 0.0421, 0.8992], ["O", 0.3978, 0.7133, 0.4811], ["O", 0.5991, 0.772, 0.579], ["O", 0.9365, 0.174, 0.489], ["B", 0.8586, 0.2361, 0.8489], ["B", 0.1248, 0.7771, 0.9388], ["O", 0.9579, 0.3368, 0.7155], ["O", 0.656, 0.5035, 0.9633], ["B", 0.0913, 0.7668, 0.7414], ["O", 0.8635, 0.788, 0.916], ["O", 0.3, 0.9588, 0.4107], ["Ti", 0.0344, 0.3571, 0.6689], ["B", 0.5129, 0.8694, 0.6692], ["O", 0.1522, 0.0462, 0.7232], ["B", 0.8288, 0.7509, 0.6225], ["O", 0.8103, 0.1265, 0.5409], ["O", 0.05, 0.881, 0.9359], ["O", 0.007, 0.272, 0.6232], ["O", 0.8253, 0.021, 0.7844], ["B", 0.7092, 0.7817, 0.6779], ["O", 0.4735, 0.6686, 0.9535], ["O", 0.4407, 0.8394, 0.873], ["O", 0.7819, 0.8533, 0.6041], ["B", 0.3285, 0.6348, 0.4603], ["B", 0.9169, 0.4562, 0.7107], ["O", 0.8999, 0.3474, 0.4127], ["O", 0.4302, 0.8207, 0.5381], ["O", 0.7263, 0.9834, 0.4642], ["O", 0.8474, 0.9447, 0.8712], ["B", 0.0239, 0.5429, 0.4717], ["B", 0.0621, 0.163, 0.6282], ["B", 0.387, 0.1428, 0.9412], ["O", 0.0558, 0.1623, 0.9623], ["O", 0.2897, 0.1715, 0.4245], ["O", 0.2462, 0.5644, 0.5459], ["B", 0.867, 0.8242, 0.8779], ["B", 0.415, 0.7359, 0.8533], ["O", 0.0353, 0.0707, 0.7778], ["O", 0.545, 0.8755, 0.4853], ["B", 0.8148, 0.7218, 0.8188], ["O", 0.7147, 0.8227, 0.7142], ["O", 0.1607, 0.1705, 0.903], ["O", 0.5185, 0.9194, 0.7046], ["O", 0.8094, 0.7333, 0.66], ["O", 0.9036, 0.6736, 0.6031], ["O", 0.95, 0.4481, 0.4864], ["B", 0.5717, 0.397, 0.8736], ["B", 0.5922, 0.7045, 0.8055], ["O", 0.2696, 0.121, 0.96], ["B", 0.6785, 0.071, 0.4406], ["O", 0.2525, 0.4986, 0.9491], ["O", 0.887, 0.3718, 0.9754], ["O", 0.8873, 0.8512, 0.9803], ["O", 0.427, 0.8963, 0.6421], ["Ti", 0.5022, 0.5104, 0.9479], ["O", 0.3704, 0.3824, 0.4032], ["O", 0.0996, 0.8954, 0.5662], ["B", 0.8033, 0.4173, 0.8785], ["O", 0.0987, 0.6951, 0.9671], ["O", 0.2587, 0.6616, 0.4305], ["B", 0.2263, 0.0578, 0.4185], ["B", 0.6802, 0.8661, 0.5819], ["B", 0.9123, 0.6234, 0.7557], ["O", 0.4897, 0.1665, 0.9601], ["B", 0.3683, 0.5723, 0.5525], ["O", 0.598, 0.9669, 0.8955], ["O", 0.6777, 0.17, 0.7674], ["O", 0.9247, 0.1751, 0.8228], ["O", 0.2534, 0.9464, 0.6082], ["B", 0.746, 0.0724, 0.5689], ["O", 0.0933, 0.1392, 0.666], ["O", 0.3192, 0.6601, 0.8627], ["O", 0.6923, 0.7474, 0.8247], ["O", 0.6, 0.6587, 0.7698], ["O", 0.2457, 0.5587, 0.712], ["O", 0.042, 0.5964, 0.5608], ["O", 0.6328, 0.9594, 0.76], ["O", 0.4655, 0.2009, 0.7813], ["B", 0.3992, 0.4431, 0.4998], ["B", 0.175, 0.0676, 0.6865], ["O", 0.0365, 0.8774, 0.7474], ["O", 0.9352, 0.7806, 0.5435], ["O", 0.4948, 0.4471, 0.8999], ["O", 0.7459, 0.0518, 0.6726], ["Ti", 0.4452, 0.177, 0.8312], ["O", 0.1541, 0.5605, 0.8933], ["O", 0.9463, 0.4983, 0.6743], ["O", 0.5524, 0.2884, 0.7265], ["B", 0.4572, 0.8054, 0.5005], ["O", 0.5662, 0.013, 0.4298], ["B", 0.152, 0.4969, 0.9264], ["O", 0.9641, 0.9843, 0.5206], ["Ti", 0.9725, 0.3066, 0.4614], ["O", 0.1036, 0.0658, 0.4174], ["B", 0.9017, 0.0912, 0.5167], ["O", 0.0236, 0.6623, 0.7422], ["O", 0.079, 0.0815, 0.5992], ["O", 0.7574, 0.1256, 0.6047], ["O", 0.6868, 0.4462, 0.8683], ["O", 0.1384, 0.3298, 0.4561], ["O", 0.0536, 0.4233, 0.9368], ["O", 0.6689, 0.9757, 0.5631], ["O", 0.8449, 0.4475, 0.9141], ["O", 0.6015, 0.7884, 0.6577], ["O", 0.3941, 0.3992, 0.697], ["O", 0.2155, 0.7599, 0.7355], ["B", 0.6248, 0.903, 0.4561], ["B", 0.7505, 0.0851, 0.6396], ["B", 0.5471, 0.7259, 0.4181], ["B", 0.7126, 0.05, 0.7708], ["O", 0.8609, 0.5236, 0.7384], ["B", 0.4839, 0.751, 0.5659], ["O", 0.1961, 0.3927, 0.673], ["O", 0.8899, 0.742, 0.8498], ["O", 0.3786, 0.1455, 0.9026], ["B", 0.5127, 0.9409, 0.8685], ["B", 0.1449, 0.9772, 0.592], ["O", 0.8888, 0.8836, 0.4073], ["Ti", 0.3006, 0.3259, 0.4494], ["B", 0.9258, 0.0886, 0.7953], ["B", 0.1299, 0.5876, 0.5339], ["O", 0.4235, 0.4042, 0.9865], ["O", 0.3653, 0.8905, 0.9786], ["B", 0.3191, 0.9593, 0.6411], ["O", 0.8804, 0.3586, 0.8537], ["O", 0.5534, 0.603, 0.4172], ["O", 0.7732, 0.0482, 0.9494], ["B", 0.5006, 0.6042, 0.7527], ["O", 0.4545, 0.7989, 0.4043], ["O", 0.212, 0.762, 0.9118], ["O", 0.4233, 0.6475, 0.578], ["O", 0.5338, 0.2995, 0.8523], ["B", 0.2687, 0.1655, 0.8828], ["B", 0.1562, 0.1522, 0.9413], ["O", 0.7745, 0.1829, 0.8734], ["B", 0.2314, 0.661, 0.8896], ["O", 0.4438, 0.4943, 0.5317], ["B", 0.9299, 0.846, 0.9429], ["B", 0.5655, 0.2182, 0.7581], ["O", 0.2818, 0.026, 0.6713], ["O", 0.8589, 0.6733, 0.7868]]}, "structure_after_r2scan": {"lattice_angstrom": [[10.9, 0.0, 0.0], [0.0, 10.9, 0.0], [0.0, 0.0, 35.227]], "sites_fractional": [["Ga", 0.9972, 0.9806, 0.3857], ["Ga", 0.2776, 0.2662, 0.3762], ["Ga", 0.9738, 0.4934, 0.3895], ["Ga", 0.2772, 0.7681, 0.3914], ["Ga", 0.4646, 0.9743, 0.3896], ["Ga", 0.7668, 0.2526, 0.3859], ["Ga", 0.4791, 0.4981, 0.3833], ["Ga", 0.7666, 0.7955, 0.3867], ["P", 0.1186, 0.3806, 0.3499], ["P", 0.3847, 0.1201, 0.3445], ["P", 0.1324, 0.8643, 0.3489], ["P", 0.3666, 0.6271, 0.3449], ["P", 0.6256, 0.3745, 0.3511], ["P", 0.8809, 0.1213, 0.3476], ["P", 0.6201, 0.8847, 0.3461], ["P", 0.8633, 0.6287, 0.3512], ["Ga", 0.0004, 0.2501, 0.3096], ["Ga", 0.2467, 0.9959, 0.3089], ["Ga", 0.9995, 0.7456, 0.3108], ["Ga", 0.2459, 0.4997, 0.3086], ["Ga", 0.5074, 0.2529, 0.3086], ["Ga", 0.7506, 0.0026, 0.3088], ["Ga", 0.5016, 0.7493, 0.309], ["Ga", 0.7475, 0.5011, 0.3104], ["P", 0.125, 0.125, 0.2707], ["P", 0.375, 0.375, 0.2707], ["P", 0.125, 0.625, 0.2707], ["P", 0.375, 0.875, 0.2707], ["P", 0.625, 0.125, 0.2707], ["P", 0.875, 0.375, 0.2707], ["P", 0.625, 0.625, 0.2707], ["P", 0.875, 0.875, 0.2707], ["Ga", 0.0, 0.0, 0.2321], ["Ga", 0.25, 0.25, 0.2321], ["Ga", 0.0, 0.5, 0.2321], ["Ga", 0.25, 0.75, 0.2321], ["Ga", 0.5, 0.0, 0.2321], ["Ga", 0.75, 0.25, 0.2321], ["Ga", 0.5, 0.5, 0.2321], ["Ga", 0.75, 0.75, 0.2321], ["P", 0.125, 0.375, 0.1934], ["P", 0.375, 0.125, 0.1934], ["P", 0.125, 0.875, 0.1934], ["P", 0.375, 0.625, 0.1934], ["P", 0.625, 0.375, 0.1934], ["P", 0.875, 0.125, 0.1934], ["P", 0.625, 0.875, 0.1934], ["P", 0.875, 0.625, 0.1934], ["Ga", 0.0, 0.25, 0.1547], ["Ga", 0.25, 0.0, 0.1547], ["Ga", 0.0, 0.75, 0.1547], ["Ga", 0.25, 0.5, 0.1547], ["Ga", 0.5, 0.25, 0.1547], ["Ga", 0.75, 0.0, 0.1547], ["Ga", 0.5, 0.75, 0.1547], ["Ga", 0.75, 0.5, 0.1547], ["P", 0.125, 0.125, 0.116], ["P", 0.375, 0.375, 0.116], ["P", 0.125, 0.625, 0.116], ["P", 0.375, 0.875, 0.116], ["P", 0.625, 0.125, 0.116], ["P", 0.875, 0.375, 0.116], ["P", 0.625, 0.625, 0.116], ["P", 0.875, 0.875, 0.116], ["Ga", 0.9995, 0.0032, 0.0773], ["Ga", 0.2456, 0.2532, 0.0789], ["Ga", 0.9993, 0.5012, 0.0766], ["Ga", 0.2465, 0.7539, 0.0778], ["Ga", 0.5039, 0.9981, 0.0775], ["Ga", 0.7541, 0.2441, 0.079], ["Ga", 0.5013, 0.5016, 0.0772], ["Ga", 0.747, 0.7499, 0.0753], ["P", 0.1276, 0.3768, 0.0376], ["P", 0.3763, 0.132, 0.0435], ["P", 0.1277, 0.8864, 0.0383], ["P", 0.3735, 0.6318, 0.0407], ["P", 0.6336, 0.3674, 0.0415], ["P", 0.8742, 0.1262, 0.0374], ["P", 0.6209, 0.8749, 0.0351], ["P", 0.8705, 0.6183, 0.0356], ["Ga", 0.9929, 0.2604, 0.0002], ["Ga", 0.2794, 0.9998, 0.0023], ["Ga", 0.9961, 0.7594, 0.0044], ["Ga", 0.2736, 0.4879, 0.0027], ["Ga", 0.4914, 0.2618, 0.0047], ["Ga", 0.762, 0.9881, 0.9986], ["Ga", 0.4662, 0.7727, 0.9976], ["Ga", 0.7578, 0.4699, 0.9977], ["B", 0.9007, 0.7171, 0.5672], ["O", 0.5001, 0.5488, 0.7361], ["O", 0.7091, 0.1786, 0.4286], ["B", 0.5932, 0.9732, 0.7228], ["B", 0.9537, 0.9198, 0.548], ["B", 0.0177, 0.9649, 0.7684], ["O", 0.0085, 0.5769, 0.4327], ["B", 0.9485, 0.4477, 0.9429], ["O", 0.3479, 0.3285, 0.5], ["O", 0.2847, 0.273, 0.8504], ["O", 0.4719, 0.0855, 0.8356], ["B", 0.466, 0.442, 0.719], ["O", 0.355, 0.7141, 0.7295], ["B", 0.2372, 0.6699, 0.7326], ["O", 0.648, 0.7914, 0.4318], ["O", 0.0779, 0.6127, 0.4955], ["O", 0.4282, 0.7664, 0.8103], ["O", 0.3136, 0.5143, 0.4737], ["B", 0.2431, 0.458, 0.7002], ["Ti", 0.7108, 0.0647, 0.9022], ["O", 0.3957, 0.713, 0.4803], ["O", 0.5485, 0.8087, 0.5836], ["O", 0.9054, 0.1879, 0.4864], ["B", 0.8345, 0.2643, 0.8561], ["B", 0.092, 0.8016, 0.933], ["O", 0.9442, 0.2959, 0.7363], ["O", 0.6441, 0.468, 0.9608], ["B", 0.0369, 0.7399, 0.7621], ["O", 0.8122, 0.807, 0.9178], ["O", 0.2961, 0.9617, 0.4115], ["Ti", 0.0017, 0.329, 0.6876], ["B", 0.4713, 0.887, 0.6742], ["O", 0.0754, 0.0009, 0.7362], ["B", 0.7859, 0.7932, 0.623], ["O", 0.7547, 0.1458, 0.5323], ["O", 0.0068, 0.8951, 0.9297], ["O", 0.9547, 0.2519, 0.6419], ["O", 0.7902, 0.0689, 0.783], ["B", 0.6807, 0.8338, 0.68], ["O", 0.5054, 0.6738, 0.9583], ["O", 0.4, 0.8979, 0.8637], ["O", 0.7332, 0.893, 0.605], ["B", 0.3159, 0.6394, 0.4614], ["B", 0.8904, 0.4105, 0.7346], ["O", 0.889, 0.3517, 0.4105], ["O", 0.4002, 0.8382, 0.5343], ["O", 0.7242, 0.9819, 0.4636], ["O", 0.7998, 0.9612, 0.8716], ["B", 0.0035, 0.5519, 0.47], ["B", 0.0059, 0.1402, 0.6456], ["B", 0.3931, 0.1619, 0.941], ["O", 0.0667, 0.1663, 0.9644], ["O", 0.2845, 0.1737, 0.4268], ["O", 0.1811, 0.6414, 0.5539], ["B", 0.8103, 0.8402, 0.8796], ["B", 0.3763, 0.793, 0.8446], ["O", 0.9984, 0.0492, 0.7964], ["O", 0.5463, 0.8713, 0.487], ["B", 0.75, 0.7372, 0.8203], ["O", 0.6948, 0.9085, 0.7106], ["O", 0.1674, 0.2218, 0.9065], ["O", 0.4823, 0.9652, 0.704], ["O", 0.7797, 0.7844, 0.6613], ["O", 0.8528, 0.7095, 0.6029], ["O", 0.9308, 0.456, 0.4842], ["B", 0.5759, 0.442, 0.8766], ["B", 0.5421, 0.7723, 0.7946], ["O", 0.2771, 0.1222, 0.9569], ["B", 0.673, 0.0688, 0.4404], ["O", 0.2675, 0.5416, 0.9531], ["O", 0.8948, 0.3825, 0.9738], ["O", 0.8699, 0.8585, 0.9813], ["O", 0.375, 0.8898, 0.6495], ["Ti", 0.4922, 0.5159, 0.9492], ["O", 0.3645, 0.3851, 0.4066], ["O", 0.0539, 0.9083, 0.5716], ["B", 0.8054, 0.4605, 0.8867], ["O", 0.0773, 0.7153, 0.9607], ["O", 0.2481, 0.6679, 0.4315], ["B", 0.222, 0.0595, 0.4196], ["B", 0.6303, 0.9024, 0.5831], ["B", 0.8647, 0.5872, 0.7746], ["O", 0.496, 0.1673, 0.9612], ["B", 0.3002, 0.6101, 0.5575], ["O", 0.5564, 0.0105, 0.8929], ["O", 0.6595, 0.2411, 0.7724], ["O", 0.8902, 0.2039, 0.8275], ["O", 0.2015, 0.9502, 0.6173], ["B", 0.6922, 0.1071, 0.5632], ["O", 0.0559, 0.121, 0.6816], ["O", 0.2977, 0.7045, 0.8577], ["O", 0.6411, 0.8001, 0.8171], ["O", 0.5519, 0.7425, 0.7572], ["O", 0.1997, 0.5595, 0.7189], ["O", 0.9685, 0.6215, 0.5545], ["O", 0.5964, 0.0479, 0.7532], ["O", 0.4476, 0.2886, 0.7813], ["B", 0.3389, 0.4519, 0.5077], ["B", 0.1129, 0.0252, 0.701], ["O", 0.9809, 0.8459, 0.7736], ["O", 0.8822, 0.8184, 0.5439], ["O", 0.4803, 0.4798, 0.8987], ["O", 0.687, 0.1302, 0.6656], ["Ti", 0.4414, 0.249, 0.8311], ["O", 0.1647, 0.5851, 0.8957], ["O", 0.9056, 0.4605, 0.6983], ["O", 0.5449, 0.3455, 0.7246], ["B", 0.4472, 0.8102, 0.4993], ["O", 0.5595, 0.0106, 0.4314], ["B", 0.1659, 0.5333, 0.9308], ["O", 0.9369, 0.0244, 0.5282], ["Ti", 0.9547, 0.316, 0.4591], ["O", 0.0992, 0.0661, 0.4184], ["B", 0.8625, 0.1148, 0.5152], ["O", 0.9784, 0.6303, 0.7645], ["O", 0.0058, 0.0553, 0.6173], ["O", 0.7037, 0.1789, 0.5957], ["O", 0.688, 0.4987, 0.882], ["O", 0.1219, 0.3348, 0.453], ["O", 0.0722, 0.4567, 0.9441], ["O", 0.6158, 0.0083, 0.5628], ["O", 0.8722, 0.5013, 0.9177], ["O", 0.566, 0.8083, 0.6656], ["O", 0.3639, 0.4257, 0.6974], ["O", 0.1557, 0.7468, 0.7496], ["B", 0.6219, 0.9007, 0.4566], ["B", 0.6949, 0.1534, 0.6318], ["B", 0.5431, 0.7257, 0.4184], ["B", 0.6853, 0.1191, 0.7698], ["O", 0.835, 0.471, 0.7636], ["B", 0.4411, 0.7788, 0.5662], ["O", 0.1593, 0.3817, 0.684], ["O", 0.8184, 0.7514, 0.8526], ["O", 0.3846, 0.2039, 0.9045], ["B", 0.4777, 0.9969, 0.8632], ["B", 0.0881, 0.9727, 0.6029], ["O", 0.8854, 0.8831, 0.4072], ["Ti", 0.285, 0.3291, 0.4518], ["B", 0.891, 0.1093, 0.8029], ["B", 0.0748, 0.6232, 0.5341], ["O", 0.4116, 0.3994, 0.9858], ["O", 0.3666, 0.8878, 0.9787], ["B", 0.2601, 0.938, 0.6513], ["O", 0.8632, 0.385, 0.8615], ["O", 0.55, 0.6029, 0.4177], ["O", 0.7493, 0.0517, 0.9514], ["B", 0.4654, 0.6676, 0.7403], ["O", 0.4503, 0.7988, 0.4046], ["O", 0.1836, 0.7989, 0.9066], ["O", 0.38, 0.6777, 0.5788], ["O", 0.557, 0.3509, 0.8507], ["B", 0.2748, 0.2339, 0.8864], ["B", 0.1647, 0.1717, 0.9421], ["O", 0.7578, 0.2098, 0.8821], ["B", 0.2187, 0.6965, 0.8873], ["O", 0.3454, 0.5025, 0.542], ["B", 0.8925, 0.8587, 0.9422], ["B", 0.5511, 0.2903, 0.759], ["O", 0.208, 0.9623, 0.6856], ["O", 0.7798, 0.6512, 0.7944]]}, "definitions": "The barrier for holes is the channel's valence edge less the insulator's, and that for electrons is the insulator's conduction edge less the channel's. By our own rule, the glass's valence edge passes over one filled level for every 20 anions, which in oxides usually puts it 0.2 to 0.7 eV under the highest, and with nitrogen can put it further. Its conduction edge passes over up to as many empty levels that are spread over fewer than ten atoms.", "run_times": ["r²SCAN and HSE06 on the channel's crystal in our DFT code (8 atoms): 15 s on 16 vCPUs (AMD EPYC).", "melt, quench and vibrations of the glass with PET-MAD, 6 runs (130 atoms): 2,050 to 2,421 s each on 4 vCPUs (Intel Xeon).", "r²SCAN relaxation of the glass in our DFT code, 6 runs (130 atoms): 234 to 874 s each on 16 vCPUs (AMD EPYC).", "levels of the glass in our DFT code, once with HSE06 and twice with dielectric-dependent PBE0, 6 runs (130 atoms): 256 to 439 s each on 16 vCPUs (AMD EPYC).", "melt and quench of the insulator on the channel with PET-MAD, 10 runs (248 atoms): 749 to 1,585 s each on 16 vCPUs (AMD EPYC, Intel Xeon).", "r²SCAN relaxation of the stack in our DFT code, 10 runs (248 atoms): 198 to 351 s each on 16 vCPUs (AMD EPYC, Intel Xeon)."]}